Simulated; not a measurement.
{"formula": "Tl3Y3NpS8", "space_group": "R-3m", "property": "band gap", "method": {"name": "HSE06, without phonons or spin–orbit coupling", "program": "dft", "known_error": "We have no test on such magnets, and in our tests on four magnetic dioxides of actinides HSE06 missed the measured gap by 0.3 eV on average."}, "notes": ["Whether the gap is direct is judged in the zone of the magnetic cell, which is twice as large as the crystal's primitive cell and folds its bands.", "Spin–orbit coupling, which is left out, splits a partly filled f shell, and may change this gap markedly.", "The remaining notes are on the crystal's structure and ground state.", "A partly filled 5f shell has several states in r²SCAN, and a calculation can end in one that is up to 0.1 eV per atom above the lowest, with another gap and another ranking of the magnetic orders.", "The ground state's moments on neptunium are the spins alone, without the orbital moments that spin–orbit coupling brings. The real moments on neptunium, and their order, may be quite different, or they may vanish.", "r²SCAN puts the filled 5f levels of neptunium too high and the empty ones too low, so the real gap may be much wider than r²SCAN's.", "r²SCAN+rVV10 can choose the wrong magnetic order, or give one to a crystal that really has none."], "values": {"band_gap_eV": 1.84, "gap_type": "indirect", "least_direct_gap_eV": 2.01, "band_gap_with_spin_orbit_eV": null}, "structure": {"cell": {"a": 7.977, "c": 22.415}, "sites": [["Tl", "9d", 0.5, 0, 0.5], ["Y", "9e", 0.5, 0, 0], ["Np", "3a", 0, 0, 0], ["S", "6c", 0, 0, 0.2671], ["S", "18h", 0.1641, 0.8359, 0.0656]], "relaxed_in": "r²SCAN+rVV10", "starting_structure": "a calculated one from the Alexandria database"}, "ground_state": {"method": "r²SCAN+rVV10", "program": "dft", "energy_above_hull_meV_per_atom": 19, "band_gap_eV": 1.1, "band_gap_with_spin_orbit_eV": 1.04, "magnetic_order": "antiferromagnetic"}, "notes_on_the_results": {"notes": ["HSE06 with spin–orbit coupling isn't set up here for magnets. The change that the coupling makes in r²SCAN+rVV10 would leave a gap of 1.78 eV, but what it does to this partly filled shell there needn't hold in HSE06."]}, "run_times": {"this_property": ["HSE06 single point with band energies, 2 runs (30 atoms, 15 k-points, bands at 5 k-points, spin-polarised): 11 to 14 min each on 32 vCPUs (Intel Xeon).", "PBEsol+U single point, 2 runs (30 atoms, 4 k-points, spin-polarised): 28 s to 2.0 min each on 4 vCPUs (Intel Xeon).", "PBEsol+U search for the lowest filling of the orbitals (30 atoms, 4 k-points, spin-polarised, light settings): 2.3 min on 4 vCPUs (Intel Xeon).", "Together these used 14 vCPU-hours."]}}